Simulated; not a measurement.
{"formula": "BaGa2GeO6", "space_group": "C2/c", "property": "electronic permittivity and Born charges", "method": {"name": "HSE06 perturbation theory, with the ions held, on the structure from r²SCAN", "program": "dft", "known_error": "In our tests of HSE06 on 19 crystals without moments, the electronic permittivity was typically 2% from the measured one, and at worst 35% too low."}, "notes": ["The indices and the reflectance, at normal incidence, hold well below the gap and above the vibrations, and the polarisability is by Clausius and Mossotti's relation. A single permittivity is a mean over directions, and the single index and the reflectance follow from the mean electronic permittivity. The principal indices are listed lowest first, and the birefringence is their spread.", "Tensors have x along a and y in the plane of a and b, and a Born tensor is that of the atom at its site's listed position, with a row for each direction of the field. An element's sites are numbered in the structure's order.", "The remaining notes are on the crystal's structure and ground state.", "The gap in r²SCAN is typically 20 to 30% too narrow, by our tests."], "caution": "Some of these results are doubtful; see the notes after them.", "structure": {"cell": {"a": 11.437, "b": 9.546, "c": 6.595, "beta": 122.06}, "sites": [["Ba", "4e", 0, 0.1972, 0.25], ["Ga", "8f", 0.2046, 0.4414, 0.1339], ["Ge", "4e", 0, 0.8153, 0.25], ["O", "8f", 0.104, 0.0813, 0.6888], ["O", "8f", 0.1092, 0.2759, 0.0106], ["O", "8f", 0.1722, 0.445, 0.3846]], "relaxed_in": "r²SCAN", "starting_structure": "a calculated one from the Alexandria database"}, "values": {"electronic_permittivity": 3.02, "refractive_index": 1.74, "principal_refractive_indices": [1.703, 1.705, 1.802], "birefringence": 0.1, "reflectance_below_the_gap": 0.073, "electronic_polarisability_Å3_per_formula_unit": 14.6, "electronic_permittivity_tensor": [[3.01, 0, -0.15], [0, 2.9, 0], [-0.15, 0, 3.15]], "born_charges_e": [{"site": "Ba", "mean": 2.63, "tensor": [[2.53, 0, -0.43], [0, 2.66, 0], [-0.47, 0, 2.7]]}, {"site": "Ga", "mean": 2.89, "tensor": [[3.0, 0.49, -0.07], [0.05, 2.56, -0.05], [-0.19, -0.02, 3.12]]}, {"site": "Ge", "mean": 3.2, "tensor": [[3.19, 0, -0.1], [0, 3.08, 0], [0.18, 0, 3.35]]}, {"site": "O1", "mean": -1.93, "tensor": [[-2.38, 0.37, -0.11], [0.5, -1.65, 0.17], [-0.17, 0.17, -1.77]]}, {"site": "O2", "mean": -1.95, "tensor": [[-1.65, -0.55, -0.02], [-0.48, -2.08, -0.67], [-0.02, -0.65, -2.13]]}, {"site": "O3", "mean": -1.92, "tensor": [[-1.83, 0.01, 0.47], [0.23, -1.7, -0.65], [0.52, -0.36, -2.25]]}]}, "ground_state": {"method": "r²SCAN", "program": "dft", "energy_above_hull_meV_per_atom": 102, "magnetic_order": "none"}, "notes_on_the_results": {"notes": ["The structure's stability wasn't tested in HSE06. In r²SCAN a vibration at Γ is imaginary, at 29i cm⁻¹."]}, "run_times": {"this_property": ["HSE06 single point (20 atoms, 12 k-points): 29 s on 16 vCPUs (Intel Xeon).", "HSE06 DFPT permittivity and Born charges with their ground state (20 atoms, 12 k-points, further k-points of its own for the field's response): 2.2 min on 16 vCPUs (Intel Xeon).", "Together these used 43 vCPU-minutes."]}}